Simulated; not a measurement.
{"formula": "Ba2NiPt", "space_group": "R3m", "property": "optical response and colour of a metal", "method": {"name": "r²SCAN+rVV10", "program": "dft", "known_error": "In our tests on 21 metals, its reflectance near 633 nm missed the measured one by 4 percentage points in the median, but by 19 to 28 in copper, TiN and AuAl₂, and in an earlier test by 38 in VN."}, "notes": ["The spectrum is that of independent particles, without local fields or spin–orbit coupling. The free electrons' damping isn't calculated, but taken as 0.1 eV. The transitions between bands are smeared by 0.1 eV, and their lifetimes, which would smooth peaks and dips, are left out.", "A reflectance is a flat surface's at normal incidence, and the colour is that of its mirror reflection in daylight. They and ε are means over polarisations. The film is free-standing and has that mean ε, and the sunlight is AM1.5G. The sphere is far smaller than the wavelength, and a value for a range is a mean over photon energy.", "These are the figures of the magnetic order that is given, and can change much with that order. The plasma energy and colour can be far off if the moments are false. Local fields would change ε most for light polarised perpendicular to its layers.", "The lowest plasmon is taken as the first energy at which ε₁ rises through zero with an ε₂ under 2, or under 5 if that zero is sharp. The strongest peak of energy loss can lie far higher."], "caution": "The crystal's structure or ground state is in some doubt; see the notes after the results.", "structure": {"cell": {"a": 4.339, "c": 25.281}, "sites": [["Ba", "3a", 0, 0, 0], ["Ba", "3a", 0, 0, 0.1633], ["Ni", "3a", 0, 0, 0.4148], ["Pt", "3a", 0, 0, 0.7485]], "relaxed_in": "r²SCAN+rVV10", "starting_structure": "a calculated one from the Alexandria database"}, "values": {"unscreened_plasma_energy_of_free_electrons_eV": 2.41, "least_unscreened_plasma_energy_over_polarisations_eV": 2.33, "polarisation_of_plasmon_and_onset": "none, as they are those of the mean ε", "lowest_plasmon_eV": 7.74, "interband_onset_eV": null, "reflectance_percent": {"450 nm": 41, "550 nm": 43, "633 nm": 41, "650 nm": 42}, "permittivity_at_633_nm": {"ε1": 1.5, "ε2": 12}, "interband_ε2": {"0.5 eV": 31, "0.75 eV": 20, "1 eV": 16, "1.25 eV": 17, "1.5 eV": 15, "2 eV": 12, "3 eV": 6.5, "5 eV": 4.3}, "colour_CIELAB": {"L*": 71, "a*": -2, "b*": 1, "C*": 2}, "sunlight_absorbed_by_an_opaque_piece_percent": 54, "daylight_through_a_10_nm_film_percent": 36, "width_of_hyperbolic_range_eV": 0.0, "absorption_of_a_small_sphere_in_water_um2_per_um3": {"400 to 700 nm": 21, "700 to 1350 nm": 9.2}, "mean_interband_ε2_from_800_to_2500_nm": 19}, "ground_state": {"method": "r²SCAN+rVV10", "program": "dft", "energy_above_hull_meV_per_atom": 88, "magnetic_order": "ferromagnetic", "kind_of_order_is_decided_in_this_method": false}, "notes_on_the_results": {"notes": ["The free electrons' plasma energy is 2.41 eV (2.3 across c and 2.6 along c). The mean ε₁ first rises through zero at 0.85 eV, but with an ε₂ of 17 that is too damped to count as a plasmon. The lowest zero that is sharp, or has little loss, is the plasmon at 7.74 eV. By axis, the lowest plasmons are: 6.54 eV (a zero at 0.76 eV is too damped) across c and none under 8 eV (a zero at 1.33 eV is too damped) along c.", "The mean ε₂ of the transitions between bands is already over 1 at 0.3 eV, the lowest energy that is looked at, so no onset is given. A clear window, in which it stays under 1 just above the plasmon, is looked for only where the plasmon lies under 5 eV.", "At 633 nm, by axis, ε is 0.88 + 14i across c and 2.9 + 6.9i along c. Depending on the polarisation, it reflects 47% across c and 30% along c, a contrast of 17 points.", "The absorption of a small sphere of it in water has no strong, clear peak between 0.5 and 5 eV, but rises to 84 μm² per μm³ by 5 eV. The sphere's plasmon needs ε₁ near −3.5 and a small ε₂.", "From 2.29 eV to 5.48 eV, ε₁ is negative for one polarisation and positive for another, and that is the widest of several such stretches. But to count as hyperbolic it has to be larger in size than ε₂ in both, and no such range is 0.05 eV wide. Within that stretch it comes nearest at 3.40 eV, where ε is −3.1 + 5.6i across c and 6.8 + 8.1i along c.", "The remaining notes are on the crystal's structure and ground state.", "The magnetic order is undecided, since the lowest states are too close to rank with confidence. DFT often gives a metal weak moments that the real one lacks, so this one's may not be real."]}, "run_times": {"this_property": ["r²SCAN+rVV10 single point with independent-particle optics (4 atoms, 2,048 k-points, 87 bands, k·p interpolation between the k-points, spin-polarised): 58 s on 16 vCPUs (AMD EPYC)."]}}